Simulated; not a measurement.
{"formula": "SnH3F9", "space_group": "Cc", "property": "relaxed structure and formation energy", "method": {"name": "r²SCAN+rVV10", "program": "dft", "known_error": "On layered crystals in our tests, it missed measured formation enthalpies by 0.08 eV per atom and volumes by 1.9% on average; but in 131 F-rich crystals, r²SCAN+rVV10, mostly without a U, made every volume smaller than the measured one, by 6% on average. Its competing phases and elements may have used any of our builds. Put on one zero, their energies agreed within 0.13 meV per atom in nine of ten, but about one magnetic run in fifty ended in another state."}, "notes": ["The values with spin–orbit coupling rest on a further run, with no atom moved. All the others leave it out.", "The hull is built from a list of measured and predicted phases of these elements, in the same method. Most of those were relaxed by a learned potential and then loosely by DFT, which in a few left the potential's cell as it was.", "The formation energy leaves out zero-point energy, which matters with so much hydrogen.", "A label such as H1 counts that element's sites, in the structure's order.", "The formation energy is relative to grey Sn, H₂ molecules and F₂ molecules.", "Our list of phases has no other structure of this formula, so none was compared.", "The gap of a halide in r²SCAN+rVV10 is typically 25 to 35% too narrow, by our tests."], "values": {"formation_energy_eV_per_atom": -1.781, "energy_above_hull_meV_per_atom": 36, "cohesive_energy_eV_per_atom": 3.2, "band_gap_eV": 4.55, "gap_is_direct": true, "least_direct_gap_eV": 4.55, "density_g_per_cm3": 3.3, "volume_Å3_per_atom": 11.32, "magnetic_order": "none", "formation_energy_with_spin_orbit_eV_per_atom": -1.779, "band_gap_with_spin_orbit_eV": 4.54, "least_direct_gap_with_spin_orbit_eV": 4.54, "dimensions_of_bonding": 2, "is_polar": true, "nearest_neighbours_Å": {"H–F": 0.99, "F–F": 1.4, "Sn–F": 1.89}, "neighbours": {"Sn": "7 F at 1.89 to 2.29 Å", "H1 and H2": "2 F (1 at 1.05 to 1.06 and 1 at 1.23 to 1.26 Å) (178° apart)", "H3": "1 F at 0.99 Å, facing 1 F at 1.42 Å (F–H···F 176°)", "F1 and F9": "1 H at 1.23 to 1.26 Å and 1 Sn at 2.01 Å", "F2, F3 and F7": "1 H at 0.99 to 1.06 Å and 1 Sn at 2.12 to 2.29 Å", "F4": "1 H at 1.42 Å (bonded to another atom) and 1 Sn at 1.96 Å", "F5 and F6": "1 F at 1.40 Å", "F8": "1 Sn at 1.89 Å"}, "lowest_mixture_of_other_formulas": [{"formula": "HF", "space_group": "Cmc2_1", "share_of_atoms": 0.462, "formation_energy_eV_per_atom": -1.678, "structure_is_from": "our own calculations"}, {"formula": "SnF4", "space_group": "I4/mmm", "share_of_atoms": 0.385, "formation_energy_eV_per_atom": -2.673, "structure_is_from": "the Materials Project"}, {"formula": "F2", "space_group": "Cmce", "share_of_atoms": 0.154, "formation_energy_eV_per_atom": -0.092, "structure_is_from": "the Materials Project"}], "energy_above_that_mixture_meV_per_atom": 36}, "structure": {"cell": {"a": 12.511, "b": 7.605, "c": 7.278, "beta": 121.77}, "sites": [["Sn", "4a", 0, 0.2231, 0], ["H", "4a", 0.0174, 0.4501, 0.6845], ["H", "4a", 0.0568, 0.1218, 0.4222], ["H", "4a", 0.2662, 0.3311, 0.1265], ["F", "4a", 0.0194, 0.0392, 0.5287], ["F", "4a", 0.0696, 0.4764, 0.1345], ["F", "4a", 0.0908, 0.1897, 0.3384], ["F", "4a", 0.1648, 0.2105, 0.0309], ["F", "4a", 0.2737, 0.2705, 0.7855], ["F", "4a", 0.283, 0.087, 0.8023], ["F", "4a", 0.3385, 0.4119, 0.2021], ["F", "4a", 0.3575, 0.2171, 0.5133], ["F", "4a", 0.4534, 0.1357, 0.2353]], "relaxed_in": "r²SCAN+rVV10", "before_relaxation": {"source": "a calculated one from the Alexandria database", "space_group": "Cc", "cell": {"a": 13.379, "b": 7.609, "c": 8.006, "beta": 122.69}, "sites": [["Sn", "4a", 0, 0.2286, 0], ["H", "4a", 0.0143, 0.459, 0.7061], ["H", "4a", 0.0548, 0.103, 0.3884], ["H", "4a", 0.2647, 0.3268, 0.1365], ["F", "4a", 0.0203, 0.0376, 0.4886], ["F", "4a", 0.0619, 0.4791, 0.1487], ["F", "4a", 0.0905, 0.1606, 0.3069], ["F", "4a", 0.1586, 0.2294, 0.033], ["F", "4a", 0.2712, 0.2699, 0.7729], ["F", "4a", 0.281, 0.0905, 0.833], ["F", "4a", 0.3401, 0.3969, 0.2059], ["F", "4a", 0.3641, 0.2318, 0.5176], ["F", "4a", 0.4554, 0.1114, 0.2655]]}}, "notes_on_the_results": {"notes": ["DFT reaches this structure both by itself and after a learned potential has taken the relaxation's first steps. No distortion of lower symmetry was looked for, except any that an order of spins or orbitals brings, so the crystal may be unstable against one.", "The strongest bonds, judged by their lengths, form layers and separate F₂ groups, and the shortest contact between those is H–F at 1.42 Å. That joins two of one kind of part, and not parts of different kinds. Between atoms other than H it is F–F at 2.40 Å.", "No moments survive from a start with parallel spins.", "The band gap is direct, at a point near k = (0, 0.42, 0). The valence bands are as high at Γ, to within 0.01 eV. Here k is in the reciprocal axes of the conventional cell."]}, "run_times": {"relaxation_and_ground_state": ["The learned potential PET-MAD, first guess at the structure, which DFT may not use (26 atoms): 16 s on 4 vCPUs (AMD EPYC).", "r²SCAN+rVV10 single point, 2 runs (26 atoms, 3×3×3 k-mesh, spin-polarised): 10 to 16 s each on 16 vCPUs (Intel Xeon).", "r²SCAN+rVV10 single point (26 atoms, 24 k-points): 19 s on 4 vCPUs (Intel Xeon).", "r²SCAN+rVV10 relaxation, 4 runs (26 atoms): from 19 s (3×3×3 k-mesh, 10 steps) to 27 s (3×3×3 k-mesh, 12 steps) on 16 vCPUs (Intel Xeon), summing to 89 s.", "r²SCAN+rVV10 single point with band energies, 2 runs (26 atoms, 36 k-points): 14 s (bands at 78 k-points) and 17 s (bands at 15 k-points) on 16 vCPUs (Intel Xeon).", "r²SCAN+rVV10+SOC single point with band energies (26 atoms, 24 k-points, bands at 13 k-points): 31 s on 16 vCPUs (Intel Xeon).", "Together these used 50 vCPU-minutes."]}}